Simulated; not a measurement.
{"material": "amorphous Sr₀.₆Sm₀.₄O₁.₂ on GaN", "family": "amorphous insulators on GaN and silicon carbide", "design": {"channel": "GaN", "host": "Sr", "guest": "Sm", "share": 0.4, "nitrogen": 0}, "what": "one periodic stack of amorphous Sr₀.₆Sm₀.₄O₁.₂ and GaN(0001), with two interfaces", "formula": "Ga120Sm18Sr27H18N120O63", "method": "Quenched from the melt with the learned potential PET-MAD, and partly relaxed in r²SCAN (our DFT code) with the channel's inner planes held. The barriers use this stack's line-up, HSE06 edges for the channel, and dielectric-dependent PBE0 edges for the vibrating glass. The channel is two mirrored halves, whose backs are capped with hydrogen and face each other across a gap.", "check_against_measurements": {"summary": "Barriers for holes were compared with 18 photoemission values from three groups, mostly of simple oxides on GaN. A change of insulator within one group's values was 0.63 eV off, against 1.03 eV for predicting no change, but among the metal oxides alone it was hardly better than predicting no change. Barriers for electrons failed the same check (1.6 eV off, no better than no change), and oxynitrides, the interface's own dipole and the other properties are unchecked.", "properties": {"barrier for holes": {"bar": "missed, with an error in a change of 0.63 eV, where 0.5 was allowed and predicting no change gives 1.03", "least_change_taken_as_resolved": "0.65 eV"}}, "failed": {"barrier for electrons": "an error in a change of 1.63 eV, against a bar of 0.50 and 1.60 for predicting no change"}}, "known_limit": "Against 12 measured cases on GaN and SiC, ten of this method's conduction edges were within about 0.8 eV, as often high as low. MgO's was about 3 eV too low, and that of an oxide of Al and Ti 1.5 eV too high. So a change in the barrier for electrons between insulators was no better than predicting none. Where our DFT code holds a lanthanide's 4f shell in the core, it uses pslibrary's PAW files with an added f projector. That projector was set by agreement with VASP, so a repeat in VASP isn't wholly independent.", "caveats": ["The learned potential treated Sm as Y. DFT has Sm with its 4f shell in the core, so the edges leave out any 4f levels.", "By our own rule, a cell is partly crystallised if its cations' strongest Bragg peak is over half a perfect crystal's. Glassy ones have 0.15 to 0.4 of it, and some lie between.", "The hybrid's gaps of these glasses can miss those of real films by about 2 eV either way. Silica's is 9.9 eV against a measured 8.9 (Afanas'ev and Stesmans, 2000), and MgO's barriers on GaN are 2.3 eV for holes and 0.1 for electrons, against a measured 1.2 and 2.8 (Supardan and colleagues, 2019)."], "quench_ps": 13.8, "partly_crystallised": false, "strongest_bragg_peak_of_the_cations": 0.325, "barriers_ev": {"electrons": 0.965, "holes": 0.51}, "r2scan_gap_at_one_k_point_ev": 2.173, "largest_force_left_ev_angstrom": 0.251, "structure_from_learned_potential": {"lattice_angstrom": [[9.567, 5.524, 0.0], [-9.567, 5.524, 0.0], [0.0, 0.0, 48.914]], "sites_fractional": [["Ga", 0.9989, 0.5027, 0.5755], ["Ga", 0.1606, 0.8303, 0.5734], ["Ga", 0.9818, 0.9792, 0.5693], ["Ga", 0.168, 0.3275, 0.5769], ["Ga", 0.3296, 0.6655, 0.5759], ["Ga", 0.3306, 0.1567, 0.5768], ["Ga", 0.4987, 0.5055, 0.5775], ["Ga", 0.6661, 0.8309, 0.5634], ["Ga", 0.5096, 0.0014, 0.5741], ["Ga", 0.6678, 0.3421, 0.5761], ["Ga", 0.8379, 0.689, 0.5706], ["Ga", 0.8374, 0.1684, 0.5746], ["N", 0.1651, 0.6652, 0.561], ["N", 0.3374, 0.9956, 0.5617], ["N", 0.1588, 0.155, 0.5628], ["N", 0.3306, 0.4976, 0.5624], ["N", 0.4974, 0.8302, 0.5597], ["N", 0.4945, 0.3334, 0.5634], ["N", 0.6605, 0.6608, 0.5586], ["N", 0.8293, 0.0033, 0.5579], ["N", 0.6722, 0.1752, 0.5616], ["N", 0.8331, 0.5109, 0.5623], ["N", 0.0069, 0.8334, 0.5556], ["N", 0.0036, 0.3355, 0.562], ["Ga", 0.1661, 0.6662, 0.5212], ["Ga", 0.3334, 0.9996, 0.5214], ["Ga", 0.1673, 0.1665, 0.5216], ["Ga", 0.3331, 0.4997, 0.522], ["Ga", 0.4962, 0.8327, 0.5196], ["Ga", 0.4991, 0.3332, 0.5223], ["Ga", 0.6651, 0.6624, 0.5188], ["Ga", 0.8348, 0.0032, 0.5183], ["Ga", 0.6677, 0.1683, 0.5213], ["Ga", 0.8336, 0.5006, 0.5214], ["Ga", 0.0015, 0.833, 0.5177], ["Ga", 0.0016, 0.3343, 0.5216], ["N", 0.0, 0.5, 0.5074], ["N", 0.1667, 0.8333, 0.5074], ["N", 0.0, 0.0, 0.5074], ["N", 0.1667, 0.3333, 0.5074], ["N", 0.3333, 0.6667, 0.5074], ["N", 0.3333, 0.1667, 0.5074], ["N", 0.5, 0.5, 0.5074], ["N", 0.6667, 0.8333, 0.5074], ["N", 0.5, 0.0, 0.5074], ["N", 0.6667, 0.3333, 0.5074], ["N", 0.8333, 0.6667, 0.5074], ["N", 0.8333, 0.1667, 0.5074], ["Ga", 0.0, 0.5, 0.4674], ["Ga", 0.1667, 0.8333, 0.4674], ["Ga", 0.0, 0.0, 0.4674], ["Ga", 0.1667, 0.3333, 0.4674], ["Ga", 0.3333, 0.6667, 0.4674], ["Ga", 0.3333, 0.1667, 0.4674], ["Ga", 0.5, 0.5, 0.4674], ["Ga", 0.6667, 0.8333, 0.4674], ["Ga", 0.5, 0.0, 0.4674], ["Ga", 0.6667, 0.3333, 0.4674], ["Ga", 0.8333, 0.6667, 0.4674], ["Ga", 0.8333, 0.1667, 0.4674], ["N", 0.1667, 0.6667, 0.4543], ["N", 0.3333, 1.0, 0.4543], ["N", 0.1667, 0.1667, 0.4543], ["N", 0.3333, 0.5, 0.4543], ["N", 0.5, 0.8333, 0.4543], ["N", 0.5, 0.3333, 0.4543], ["N", 0.6667, 0.6667, 0.4543], ["N", 0.8333, 1.0, 0.4543], ["N", 0.6667, 0.1667, 0.4543], ["N", 0.8333, 0.5, 0.4543], ["N", 0.0, 0.8333, 0.4543], ["N", 1.0, 0.3333, 0.4543], ["Ga", 0.1667, 0.6667, 0.4143], ["Ga", 0.3333, 1.0, 0.4143], ["Ga", 0.1667, 0.1667, 0.4143], ["Ga", 0.3333, 0.5, 0.4143], ["Ga", 0.5, 0.8333, 0.4143], ["Ga", 0.5, 0.3333, 0.4143], ["Ga", 0.6667, 0.6667, 0.4143], ["Ga", 0.8333, 1.0, 0.4143], ["Ga", 0.6667, 0.1667, 0.4143], ["Ga", 0.8333, 0.5, 0.4143], ["Ga", 0.0, 0.8333, 0.4143], ["Ga", 1.0, 0.3333, 0.4143], ["N", 0.0, 0.5, 0.4012], ["N", 0.1667, 0.8333, 0.4012], ["N", 0.0, 0.0, 0.4012], ["N", 0.1667, 0.3333, 0.4012], ["N", 0.3333, 0.6667, 0.4012], ["N", 0.3333, 0.1667, 0.4012], ["N", 0.5, 0.5, 0.4012], ["N", 0.6667, 0.8333, 0.4012], ["N", 0.5, 0.0, 0.4012], ["N", 0.6667, 0.3333, 0.4012], ["N", 0.8333, 0.6667, 0.4012], ["N", 0.8333, 0.1667, 0.4012], ["Ga", 0.0, 0.5, 0.3612], ["Ga", 0.1667, 0.8333, 0.3612], ["Ga", 0.0, 0.0, 0.3612], ["Ga", 0.1667, 0.3333, 0.3612], ["Ga", 0.3333, 0.6667, 0.3612], ["Ga", 0.3333, 0.1667, 0.3612], ["Ga", 0.5, 0.5, 0.3612], ["Ga", 0.6667, 0.8333, 0.3612], ["Ga", 0.5, 0.0, 0.3612], ["Ga", 0.6667, 0.3333, 0.3612], ["Ga", 0.8333, 0.6667, 0.3612], ["Ga", 0.8333, 0.1667, 0.3612], ["N", 0.1667, 0.6667, 0.3481], ["N", 0.3333, 1.0, 0.3481], ["N", 0.1667, 0.1667, 0.3481], ["N", 0.3333, 0.5, 0.3481], ["N", 0.5, 0.8333, 0.3481], ["N", 0.5, 0.3333, 0.3481], ["N", 0.6667, 0.6667, 0.3481], ["N", 0.8333, 1.0, 0.3481], ["N", 0.6667, 0.1667, 0.3481], ["N", 0.8333, 0.5, 0.3481], ["N", 0.0, 0.8333, 0.3481], ["N", 1.0, 0.3333, 0.3481], ["H", 0.3333, 1.0, 0.3273], ["H", 0.1667, 0.1667, 0.3273], ["H", 0.3333, 0.5, 0.3273], ["H", 0.5, 0.8333, 0.3273], ["H", 0.6667, 0.6667, 0.3273], ["H", 0.6667, 0.1667, 0.3273], ["H", 0.8333, 0.5, 0.3273], ["H", 0.0, 0.8333, 0.3273], ["H", 1.0, 0.3333, 0.3273], ["Ga", 0.002, 0.5036, 0.0095], ["Ga", 0.1789, 0.8478, 0.9974], ["Ga", 0.9964, 0.9943, 0.9989], ["Ga", 0.1694, 0.3302, 0.9997], ["Ga", 0.3273, 0.6573, 0.9971], ["Ga", 0.3382, 0.1824, 0.9993], ["Ga", 0.5151, 0.5094, 0.9982], ["Ga", 0.6673, 0.8314, 0.009], ["Ga", 0.5078, 0.0001, 0.9967], ["Ga", 0.6623, 0.3232, 0.9982], ["Ga", 0.8491, 0.6675, 0.9981], ["Ga", 0.8379, 0.1723, 0.9987], ["N", 0.1707, 0.6744, 0.0127], ["N", 0.346, 0.0119, 0.0115], ["N", 0.161, 0.1611, 0.0132], ["N", 0.3394, 0.4991, 0.0119], ["N", 0.4949, 0.8264, 0.0122], ["N", 0.5098, 0.3426, 0.0133], ["N", 0.6832, 0.6717, 0.014], ["N", 0.8343, 0.0036, 0.0131], ["N", 0.6697, 0.1633, 0.0128], ["N", 0.829, 0.4938, 0.0134], ["N", 0.0082, 0.8357, 0.0127], ["N", 0.0035, 0.3358, 0.0142], ["Ga", 0.1702, 0.6711, 0.0535], ["Ga", 0.3357, 0.0026, 0.0518], ["Ga", 0.1664, 0.1656, 0.0528], ["Ga", 0.3346, 0.5, 0.0521], ["Ga", 0.4967, 0.8331, 0.0532], ["Ga", 0.5012, 0.3343, 0.0527], ["Ga", 0.6682, 0.6641, 0.0539], ["Ga", 0.8364, 0.003, 0.0537], ["Ga", 0.6666, 0.1662, 0.0524], ["Ga", 0.8294, 0.4987, 0.0537], ["Ga", 0.0014, 0.8337, 0.0524], ["Ga", 0.0004, 0.3311, 0.0541], ["N", 0.0, 0.5, 0.0662], ["N", 0.1667, 0.8333, 0.0662], ["N", 0.0, 0.0, 0.0662], ["N", 0.1667, 0.3333, 0.0662], ["N", 0.3333, 0.6667, 0.0662], ["N", 0.3333, 0.1667, 0.0662], ["N", 0.5, 0.5, 0.0662], ["N", 0.6667, 0.8333, 0.0662], ["N", 0.5, 0.0, 0.0662], ["N", 0.6667, 0.3333, 0.0662], ["N", 0.8333, 0.6667, 0.0662], ["N", 0.8333, 0.1667, 0.0662], ["Ga", 0.0, 0.5, 0.1062], ["Ga", 0.1667, 0.8333, 0.1062], ["Ga", 0.0, 0.0, 0.1062], ["Ga", 0.1667, 0.3333, 0.1062], ["Ga", 0.3333, 0.6667, 0.1062], ["Ga", 0.3333, 0.1667, 0.1062], ["Ga", 0.5, 0.5, 0.1062], ["Ga", 0.6667, 0.8333, 0.1062], ["Ga", 0.5, 0.0, 0.1062], ["Ga", 0.6667, 0.3333, 0.1062], ["Ga", 0.8333, 0.6667, 0.1062], ["Ga", 0.8333, 0.1667, 0.1062], ["N", 0.1667, 0.6667, 0.1193], ["N", 0.3333, 1.0, 0.1193], ["N", 0.1667, 0.1667, 0.1193], ["N", 0.3333, 0.5, 0.1193], ["N", 0.5, 0.8333, 0.1193], ["N", 0.5, 0.3333, 0.1193], ["N", 0.6667, 0.6667, 0.1193], ["N", 0.8333, 1.0, 0.1193], ["N", 0.6667, 0.1667, 0.1193], ["N", 0.8333, 0.5, 0.1193], ["N", 0.0, 0.8333, 0.1193], ["N", 1.0, 0.3333, 0.1193], ["Ga", 0.1667, 0.6667, 0.1593], ["Ga", 0.3333, 1.0, 0.1593], ["Ga", 0.1667, 0.1667, 0.1593], ["Ga", 0.3333, 0.5, 0.1593], ["Ga", 0.5, 0.8333, 0.1593], ["Ga", 0.5, 0.3333, 0.1593], ["Ga", 0.6667, 0.6667, 0.1593], ["Ga", 0.8333, 1.0, 0.1593], ["Ga", 0.6667, 0.1667, 0.1593], ["Ga", 0.8333, 0.5, 0.1593], ["Ga", 0.0, 0.8333, 0.1593], ["Ga", 1.0, 0.3333, 0.1593], ["N", 0.0, 0.5, 0.1724], ["N", 0.1667, 0.8333, 0.1724], ["N", 0.0, 0.0, 0.1724], ["N", 0.1667, 0.3333, 0.1724], ["N", 0.3333, 0.6667, 0.1724], ["N", 0.3333, 0.1667, 0.1724], ["N", 0.5, 0.5, 0.1724], ["N", 0.6667, 0.8333, 0.1724], ["N", 0.5, 0.0, 0.1724], ["N", 0.6667, 0.3333, 0.1724], ["N", 0.8333, 0.6667, 0.1724], ["N", 0.8333, 0.1667, 0.1724], ["Ga", 0.0, 0.5, 0.2124], ["Ga", 0.1667, 0.8333, 0.2124], ["Ga", 0.0, 0.0, 0.2124], ["Ga", 0.1667, 0.3333, 0.2124], ["Ga", 0.3333, 0.6667, 0.2124], ["Ga", 0.3333, 0.1667, 0.2124], ["Ga", 0.5, 0.5, 0.2124], ["Ga", 0.6667, 0.8333, 0.2124], ["Ga", 0.5, 0.0, 0.2124], ["Ga", 0.6667, 0.3333, 0.2124], ["Ga", 0.8333, 0.6667, 0.2124], ["Ga", 0.8333, 0.1667, 0.2124], ["N", 0.1667, 0.6667, 0.2255], ["N", 0.3333, 1.0, 0.2255], ["N", 0.1667, 0.1667, 0.2255], ["N", 0.3333, 0.5, 0.2255], ["N", 0.5, 0.8333, 0.2255], ["N", 0.5, 0.3333, 0.2255], ["N", 0.6667, 0.6667, 0.2255], ["N", 0.8333, 1.0, 0.2255], ["N", 0.6667, 0.1667, 0.2255], ["N", 0.8333, 0.5, 0.2255], ["N", 0.0, 0.8333, 0.2255], ["N", 1.0, 0.3333, 0.2255], ["H", 0.3333, 1.0, 0.2463], ["H", 0.1667, 0.1667, 0.2463], ["H", 0.3333, 0.5, 0.2463], ["H", 0.5, 0.8333, 0.2463], ["H", 0.6667, 0.6667, 0.2463], ["H", 0.6667, 0.1667, 0.2463], ["H", 0.8333, 0.5, 0.2463], ["H", 0.0, 0.8333, 0.2463], ["H", 1.0, 0.3333, 0.2463], ["Sr", 0.0833, 0.0661, 0.749], ["Sr", 0.2702, 0.2921, 0.8775], ["O", 0.5365, 0.9825, 0.96], ["Sr", 0.2065, 0.3401, 0.6965], ["O", 0.6995, 0.8136, 0.8545], ["O", 0.5254, 0.5528, 0.6142], ["O", 0.183, 0.825, 0.674], ["O", 0.3439, 0.2576, 0.9658], ["O", 0.9896, 0.4141, 0.7166], ["O", 0.0503, 0.3744, 0.7999], ["Sr", 0.7139, 0.845, 0.7624], ["Sm", 0.0177, 0.8572, 0.6945], ["O", 0.833, 0.7452, 0.7872], ["O", 0.0402, 0.4906, 0.8523], ["Sr", 0.9417, 0.6152, 0.8753], ["O", 0.0944, 0.8471, 0.737], ["Sm", 0.1151, 0.6124, 0.695], ["Sm", 0.3943, 0.5964, 0.6458], ["O", 0.1076, 0.8246, 0.6092], ["O", 0.4683, 0.0178, 0.7409], ["O", 0.3371, 0.6912, 0.6125], ["O", 0.6725, 0.3495, 0.614], ["Sm", 0.9467, 0.2921, 0.8761], ["O", 0.3183, 0.1231, 0.6139], ["Sr", 0.6583, 0.6289, 0.6931], ["Sr", 0.3197, 0.8935, 0.6315], ["O", 0.5246, 0.7493, 0.906], ["O", 0.1329, 0.326, 0.9638], ["O", 0.424, 0.51, 0.8506], ["Sr", 0.2792, 0.5935, 0.8302], ["O", 0.0729, 0.0571, 0.7996], ["O", 0.8201, 0.3645, 0.9065], ["Sm", 0.6071, 0.94, 0.8717], ["O", 0.3946, 0.834, 0.8533], ["O", 0.8231, 0.3816, 0.771], ["Sr", 0.7051, 0.8716, 0.6281], ["O", 0.3561, 0.1443, 0.8541], ["O", 0.2817, 0.9924, 0.7919], ["Sr", 0.8413, 0.0241, 0.6939], ["O", 0.6076, 0.4643, 0.7346], ["Sm", 0.0288, 0.8348, 0.9347], ["O", 0.8826, 0.105, 0.7551], ["Sr", 0.3584, 0.8114, 0.9296], ["O", 0.8158, 0.7256, 0.9073], ["Sr", 0.3657, 0.1217, 0.9341], ["Sr", 0.6125, 0.2747, 0.8663], ["Sm", 0.6926, 0.1567, 0.9323], ["O", 0.2104, 0.3297, 0.7452], ["O", 0.8203, 0.8248, 0.721], ["Sr", 0.0349, 0.4597, 0.9433], ["O", 0.811, 0.0583, 0.9089], ["O", 0.5511, 0.1613, 0.6678], ["Sm", 0.025, 0.3534, 0.6352], ["O", 0.5503, 0.7926, 0.6673], ["O", 0.282, 0.6257, 0.9609], ["Sr", 0.9384, 0.9448, 0.8738], ["O", 0.8528, 0.2297, 0.6653], ["O", 0.1103, 0.3478, 0.9092], ["O", 0.1736, 0.309, 0.6148], ["O", 0.0816, 0.0859, 0.6936], ["Sm", 0.2681, 0.8428, 0.7572], ["Sm", 0.016, 0.1509, 0.9357], ["Sm", 0.9322, 0.4781, 0.811], ["O", 0.4295, 0.4577, 0.6736], ["Sr", 0.7603, 0.341, 0.6981], ["O", 0.1801, 0.5047, 0.6651], ["O", 0.0673, 0.8412, 0.8488], ["O", 0.2111, 0.8906, 0.9607], ["Sr", 0.0817, 0.0326, 0.6297], ["O", 0.5708, 0.5855, 0.9635], ["Sm", 0.0007, 0.3329, 0.7564], ["O", 0.6464, 0.29, 0.961], ["Sm", 0.2771, 0.9236, 0.8686], ["O", 0.5039, 0.0497, 0.9001], ["Sm", 0.6829, 0.1793, 0.634], ["O", 0.0429, 0.1818, 0.8559], ["O", 0.8629, 0.8388, 0.5975], ["Sm", 0.4315, 0.4555, 0.7584], ["O", 0.8793, 0.8539, 0.6587], ["Sr", 0.6284, 0.5886, 0.8164], ["O", 0.856, 0.1895, 0.9614], ["O", 0.1507, 0.7846, 0.9041], ["Sm", 0.0431, 0.8422, 0.8049], ["Sm", 0.583, 0.6262, 0.8817], ["O", 0.8881, 0.5988, 0.6875], ["O", 0.4987, 0.4129, 0.9034], ["Sr", 0.7012, 0.8249, 0.9409], ["Sr", 0.3519, 0.4591, 0.9405], ["O", 0.9486, 0.9569, 0.9619], ["Sr", 0.4704, 0.3231, 0.6396], ["O", 0.5492, 0.9936, 0.6105], ["O", 0.4541, 0.3355, 0.7908], ["Sr", 0.9122, 0.6508, 0.6346], ["O", 0.9812, 0.4908, 0.6129], ["O", 0.2792, 0.7175, 0.7235], ["O", 0.1273, 0.0544, 0.913], ["O", 0.5026, 0.643, 0.7801], ["Sr", 0.6969, 0.4918, 0.9353], ["Sr", 0.8643, 0.6172, 0.7499], ["Sr", 0.4375, 0.9283, 0.6961], ["O", 0.7665, 0.4892, 0.8384], ["O", 0.9006, 0.6518, 0.9629], ["O", 0.854, 0.1459, 0.6118], ["Sr", 0.5731, 0.229, 0.7665], ["Sm", 0.2887, 0.1641, 0.8132], ["O", 0.745, 0.1503, 0.852], ["Sr", 0.9169, 0.1349, 0.8145], ["O", 0.0812, 0.6754, 0.7894]]}, "structure_after_r2scan": {"lattice_angstrom": [[9.567, 5.524, 0.0], [-9.567, 5.524, 0.0], [0.0, 0.0, 48.914]], "sites_fractional": [["Ga", 0.9987, 0.5015, 0.5754], ["Ga", 0.1551, 0.8276, 0.5736], ["Ga", 0.9822, 0.9832, 0.5681], ["Ga", 0.1694, 0.3279, 0.5764], ["Ga", 0.3306, 0.6668, 0.5756], ["Ga", 0.3282, 0.1534, 0.5762], ["Ga", 0.4975, 0.5041, 0.5763], ["Ga", 0.677, 0.8278, 0.5675], ["Ga", 0.5087, 0.9973, 0.5741], ["Ga", 0.6663, 0.3427, 0.5755], ["Ga", 0.832, 0.6837, 0.5691], ["Ga", 0.8376, 0.1664, 0.5743], ["N", 0.1639, 0.6652, 0.5609], ["N", 0.335, 0.9913, 0.5617], ["N", 0.1595, 0.1556, 0.5621], ["N", 0.3294, 0.4977, 0.5619], ["N", 0.5049, 0.8288, 0.5607], ["N", 0.492, 0.3304, 0.5629], ["N", 0.6561, 0.6543, 0.557], ["N", 0.83, 0.0049, 0.5571], ["N", 0.6714, 0.1745, 0.562], ["N", 0.8334, 0.5095, 0.5619], ["N", 0.0029, 0.8334, 0.5558], ["N", 0.0036, 0.3349, 0.562], ["Ga", 0.1661, 0.6663, 0.5213], ["Ga", 0.3335, 0.9989, 0.5215], ["Ga", 0.1672, 0.1667, 0.5213], ["Ga", 0.333, 0.4999, 0.5218], ["Ga", 0.499, 0.8324, 0.5207], ["Ga", 0.4986, 0.3333, 0.5221], ["Ga", 0.6644, 0.6636, 0.5183], ["Ga", 0.833, 0.0021, 0.5183], ["Ga", 0.6676, 0.1681, 0.5215], ["Ga", 0.8337, 0.5005, 0.5212], ["Ga", 0.0014, 0.833, 0.5177], ["Ga", 0.0015, 0.3341, 0.5217], ["N", 0.0, 0.5, 0.5074], ["N", 0.1667, 0.8333, 0.5074], ["N", 0.0, 0.0, 0.5074], ["N", 0.1667, 0.3333, 0.5074], ["N", 0.3333, 0.6667, 0.5074], ["N", 0.3333, 0.1667, 0.5074], ["N", 0.5, 0.5, 0.5074], ["N", 0.6667, 0.8333, 0.5074], ["N", 0.5, 0.0, 0.5074], ["N", 0.6667, 0.3333, 0.5074], ["N", 0.8333, 0.6667, 0.5074], ["N", 0.8333, 0.1667, 0.5074], ["Ga", 0.0, 0.5, 0.4674], ["Ga", 0.1667, 0.8333, 0.4674], ["Ga", 0.0, 0.0, 0.4674], ["Ga", 0.1667, 0.3333, 0.4674], ["Ga", 0.3333, 0.6667, 0.4674], ["Ga", 0.3333, 0.1667, 0.4674], ["Ga", 0.5, 0.5, 0.4674], ["Ga", 0.6667, 0.8333, 0.4674], ["Ga", 0.5, 0.0, 0.4674], ["Ga", 0.6667, 0.3333, 0.4674], ["Ga", 0.8333, 0.6667, 0.4674], ["Ga", 0.8333, 0.1667, 0.4674], ["N", 0.1667, 0.6667, 0.4543], ["N", 0.3333, 1.0, 0.4543], ["N", 0.1667, 0.1667, 0.4543], ["N", 0.3333, 0.5, 0.4543], ["N", 0.5, 0.8333, 0.4543], ["N", 0.5, 0.3333, 0.4543], ["N", 0.6667, 0.6667, 0.4543], ["N", 0.8333, 1.0, 0.4543], ["N", 0.6667, 0.1667, 0.4543], ["N", 0.8333, 0.5, 0.4543], ["N", 0.0, 0.8333, 0.4543], ["N", 1.0, 0.3333, 0.4543], ["Ga", 0.1667, 0.6667, 0.4143], ["Ga", 0.3333, 1.0, 0.4143], ["Ga", 0.1667, 0.1667, 0.4143], ["Ga", 0.3333, 0.5, 0.4143], ["Ga", 0.5, 0.8333, 0.4143], ["Ga", 0.5, 0.3333, 0.4143], ["Ga", 0.6667, 0.6667, 0.4143], ["Ga", 0.8333, 1.0, 0.4143], ["Ga", 0.6667, 0.1667, 0.4143], ["Ga", 0.8333, 0.5, 0.4143], ["Ga", 0.0, 0.8333, 0.4143], ["Ga", 1.0, 0.3333, 0.4143], ["N", 0.0, 0.5, 0.4012], ["N", 0.1667, 0.8333, 0.4012], ["N", 0.0, 0.0, 0.4012], ["N", 0.1667, 0.3333, 0.4012], ["N", 0.3333, 0.6667, 0.4012], ["N", 0.3333, 0.1667, 0.4012], ["N", 0.5, 0.5, 0.4012], ["N", 0.6667, 0.8333, 0.4012], ["N", 0.5, 0.0, 0.4012], ["N", 0.6667, 0.3333, 0.4012], ["N", 0.8333, 0.6667, 0.4012], ["N", 0.8333, 0.1667, 0.4012], ["Ga", 0.0, 0.5, 0.3612], ["Ga", 0.1667, 0.8333, 0.3612], ["Ga", 0.0, 0.0, 0.3612], ["Ga", 0.1667, 0.3333, 0.3612], ["Ga", 0.3333, 0.6667, 0.3612], ["Ga", 0.3333, 0.1667, 0.3612], ["Ga", 0.5, 0.5, 0.3612], ["Ga", 0.6667, 0.8333, 0.3612], ["Ga", 0.5, 0.0, 0.3612], ["Ga", 0.6667, 0.3333, 0.3612], ["Ga", 0.8333, 0.6667, 0.3612], ["Ga", 0.8333, 0.1667, 0.3612], ["N", 0.1667, 0.6667, 0.3481], ["N", 0.3333, 1.0, 0.3481], ["N", 0.1667, 0.1667, 0.3481], ["N", 0.3333, 0.5, 0.3481], ["N", 0.5, 0.8333, 0.3481], ["N", 0.5, 0.3333, 0.3481], ["N", 0.6667, 0.6667, 0.3481], ["N", 0.8333, 1.0, 0.3481], ["N", 0.6667, 0.1667, 0.3481], ["N", 0.8333, 0.5, 0.3481], ["N", 0.0, 0.8333, 0.3481], ["N", 1.0, 0.3333, 0.3481], ["H", 0.3333, 1.0, 0.3273], ["H", 0.1667, 0.1667, 0.3273], ["H", 0.3333, 0.5, 0.3273], ["H", 0.5, 0.8333, 0.3273], ["H", 0.6667, 0.6667, 0.3273], ["H", 0.6667, 0.1667, 0.3273], ["H", 0.8333, 0.5, 0.3273], ["H", 0.0, 0.8333, 0.3273], ["H", 1.0, 0.3333, 0.3273], ["Ga", 0.0002, 0.5034, 0.0088], ["Ga", 0.1796, 0.8478, 0.9975], ["Ga", 0.9942, 0.9925, 0.9995], ["Ga", 0.1684, 0.3325, 0.9999], ["Ga", 0.3279, 0.6583, 0.9975], ["Ga", 0.3345, 0.1815, 0.9989], ["Ga", 0.5148, 0.5107, 0.9985], ["Ga", 0.6668, 0.8318, 0.0089], ["Ga", 0.5078, 0.999, 0.9968], ["Ga", 0.6587, 0.3214, 0.9985], ["Ga", 0.8484, 0.6656, 0.9984], ["Ga", 0.8373, 0.1725, 0.9992], ["N", 0.1697, 0.6736, 0.0127], ["N", 0.3463, 0.0131, 0.0115], ["N", 0.1587, 0.1615, 0.0133], ["N", 0.3397, 0.4999, 0.0123], ["N", 0.4948, 0.8263, 0.0128], ["N", 0.5062, 0.3415, 0.0131], ["N", 0.6835, 0.6725, 0.0141], ["N", 0.8335, 0.0035, 0.0135], ["N", 0.6687, 0.1631, 0.013], ["N", 0.8267, 0.4917, 0.0137], ["N", 0.008, 0.8346, 0.0129], ["N", 0.0026, 0.3364, 0.0145], ["Ga", 0.1698, 0.6708, 0.0533], ["Ga", 0.3359, 0.0031, 0.0516], ["Ga", 0.166, 0.1658, 0.0527], ["Ga", 0.3346, 0.5, 0.0521], ["Ga", 0.4965, 0.833, 0.0532], ["Ga", 0.5005, 0.3341, 0.0525], ["Ga", 0.6684, 0.6646, 0.0538], ["Ga", 0.836, 0.0029, 0.0537], ["Ga", 0.6663, 0.1661, 0.0524], ["Ga", 0.8292, 0.4983, 0.0537], ["Ga", 0.0015, 0.8336, 0.0524], ["Ga", 0.0003, 0.3317, 0.0541], ["N", 0.0, 0.5, 0.0662], ["N", 0.1667, 0.8333, 0.0662], ["N", 0.0, 0.0, 0.0662], ["N", 0.1667, 0.3333, 0.0662], ["N", 0.3333, 0.6667, 0.0662], ["N", 0.3333, 0.1667, 0.0662], ["N", 0.5, 0.5, 0.0662], ["N", 0.6667, 0.8333, 0.0662], ["N", 0.5, 0.0, 0.0662], ["N", 0.6667, 0.3333, 0.0662], ["N", 0.8333, 0.6667, 0.0662], ["N", 0.8333, 0.1667, 0.0662], ["Ga", 0.0, 0.5, 0.1062], ["Ga", 0.1667, 0.8333, 0.1062], ["Ga", 0.0, 0.0, 0.1062], ["Ga", 0.1667, 0.3333, 0.1062], ["Ga", 0.3333, 0.6667, 0.1062], ["Ga", 0.3333, 0.1667, 0.1062], ["Ga", 0.5, 0.5, 0.1062], ["Ga", 0.6667, 0.8333, 0.1062], ["Ga", 0.5, 0.0, 0.1062], ["Ga", 0.6667, 0.3333, 0.1062], ["Ga", 0.8333, 0.6667, 0.1062], ["Ga", 0.8333, 0.1667, 0.1062], ["N", 0.1667, 0.6667, 0.1193], ["N", 0.3333, 1.0, 0.1193], ["N", 0.1667, 0.1667, 0.1193], ["N", 0.3333, 0.5, 0.1193], ["N", 0.5, 0.8333, 0.1193], ["N", 0.5, 0.3333, 0.1193], ["N", 0.6667, 0.6667, 0.1193], ["N", 0.8333, 1.0, 0.1193], ["N", 0.6667, 0.1667, 0.1193], ["N", 0.8333, 0.5, 0.1193], ["N", 0.0, 0.8333, 0.1193], ["N", 1.0, 0.3333, 0.1193], ["Ga", 0.1667, 0.6667, 0.1593], ["Ga", 0.3333, 1.0, 0.1593], ["Ga", 0.1667, 0.1667, 0.1593], ["Ga", 0.3333, 0.5, 0.1593], ["Ga", 0.5, 0.8333, 0.1593], ["Ga", 0.5, 0.3333, 0.1593], ["Ga", 0.6667, 0.6667, 0.1593], ["Ga", 0.8333, 1.0, 0.1593], ["Ga", 0.6667, 0.1667, 0.1593], ["Ga", 0.8333, 0.5, 0.1593], ["Ga", 0.0, 0.8333, 0.1593], ["Ga", 1.0, 0.3333, 0.1593], ["N", 0.0, 0.5, 0.1724], ["N", 0.1667, 0.8333, 0.1724], ["N", 0.0, 0.0, 0.1724], ["N", 0.1667, 0.3333, 0.1724], ["N", 0.3333, 0.6667, 0.1724], ["N", 0.3333, 0.1667, 0.1724], ["N", 0.5, 0.5, 0.1724], ["N", 0.6667, 0.8333, 0.1724], ["N", 0.5, 0.0, 0.1724], ["N", 0.6667, 0.3333, 0.1724], ["N", 0.8333, 0.6667, 0.1724], ["N", 0.8333, 0.1667, 0.1724], ["Ga", 0.0, 0.5, 0.2124], ["Ga", 0.1667, 0.8333, 0.2124], ["Ga", 0.0, 0.0, 0.2124], ["Ga", 0.1667, 0.3333, 0.2124], ["Ga", 0.3333, 0.6667, 0.2124], ["Ga", 0.3333, 0.1667, 0.2124], ["Ga", 0.5, 0.5, 0.2124], ["Ga", 0.6667, 0.8333, 0.2124], ["Ga", 0.5, 0.0, 0.2124], ["Ga", 0.6667, 0.3333, 0.2124], ["Ga", 0.8333, 0.6667, 0.2124], ["Ga", 0.8333, 0.1667, 0.2124], ["N", 0.1667, 0.6667, 0.2255], ["N", 0.3333, 1.0, 0.2255], ["N", 0.1667, 0.1667, 0.2255], ["N", 0.3333, 0.5, 0.2255], ["N", 0.5, 0.8333, 0.2255], ["N", 0.5, 0.3333, 0.2255], ["N", 0.6667, 0.6667, 0.2255], ["N", 0.8333, 1.0, 0.2255], ["N", 0.6667, 0.1667, 0.2255], ["N", 0.8333, 0.5, 0.2255], ["N", 0.0, 0.8333, 0.2255], ["N", 1.0, 0.3333, 0.2255], ["H", 0.3333, 1.0, 0.2463], ["H", 0.1667, 0.1667, 0.2463], ["H", 0.3333, 0.5, 0.2463], ["H", 0.5, 0.8333, 0.2463], ["H", 0.6667, 0.6667, 0.2463], ["H", 0.6667, 0.1667, 0.2463], ["H", 0.8333, 0.5, 0.2463], ["H", 0.0, 0.8333, 0.2463], ["H", 1.0, 0.3333, 0.2463], ["Sr", 0.0958, 0.0597, 0.7479], ["Sr", 0.2642, 0.285, 0.8774], ["O", 0.542, 0.9746, 0.9609], ["Sr", 0.2261, 0.3238, 0.694], ["O", 0.6937, 0.8076, 0.8527], ["O", 0.5227, 0.5514, 0.6129], ["O", 0.1941, 0.8218, 0.6739], ["O", 0.3254, 0.2496, 0.9655], ["O", 0.9567, 0.4379, 0.7221], ["O", 0.0537, 0.3727, 0.8008], ["Sr", 0.7516, 0.8476, 0.764], ["Sm", 0.0156, 0.8487, 0.6918], ["O", 0.8281, 0.6944, 0.7867], ["O", 0.0297, 0.487, 0.8527], ["Sr", 0.9292, 0.6069, 0.8763], ["O", 0.0891, 0.8299, 0.7357], ["Sm", 0.1114, 0.6045, 0.6945], ["Sm", 0.3932, 0.5958, 0.6453], ["O", 0.0914, 0.8218, 0.6089], ["O", 0.4642, 0.0161, 0.7401], ["O", 0.3233, 0.6877, 0.6121], ["O", 0.6717, 0.3628, 0.6132], ["Sm", 0.9428, 0.2876, 0.8761], ["O", 0.3109, 0.117, 0.613], ["Sr", 0.6682, 0.6488, 0.6887], ["Sr", 0.3105, 0.8941, 0.6306], ["O", 0.5194, 0.7426, 0.9055], ["O", 0.1341, 0.3408, 0.9643], ["O", 0.409, 0.4968, 0.8495], ["Sr", 0.2584, 0.5818, 0.8295], ["O", 0.0183, 0.0306, 0.7955], ["O", 0.8252, 0.3703, 0.9079], ["Sm", 0.5934, 0.9299, 0.8698], ["O", 0.3815, 0.8287, 0.8507], ["O", 0.8044, 0.3421, 0.7759], ["Sr", 0.7053, 0.883, 0.6297], ["O", 0.3407, 0.1401, 0.8506], ["O", 0.2574, 0.0153, 0.7862], ["Sr", 0.8448, 0.0353, 0.697], ["O", 0.6129, 0.4323, 0.7335], ["Sm", 0.0271, 0.83, 0.9345], ["O", 0.8904, 0.1022, 0.7452], ["Sr", 0.3585, 0.8135, 0.9299], ["O", 0.8076, 0.72, 0.9076], ["Sr", 0.37, 0.1329, 0.933], ["Sr", 0.5946, 0.2672, 0.865], ["Sm", 0.692, 0.1561, 0.9319], ["O", 0.2113, 0.3204, 0.7427], ["O", 0.8274, 0.8233, 0.72], ["Sr", 0.0433, 0.4749, 0.9413], ["O", 0.8157, 0.0591, 0.9085], ["O", 0.5368, 0.1604, 0.6663], ["Sm", 0.0218, 0.3448, 0.6356], ["O", 0.5503, 0.7918, 0.6682], ["O", 0.2889, 0.6315, 0.9611], ["Sr", 0.9294, 0.9411, 0.8732], ["O", 0.8433, 0.2239, 0.6669], ["O", 0.118, 0.3491, 0.9085], ["O", 0.1793, 0.3081, 0.6142], ["O", 0.0815, 0.0812, 0.685], ["Sm", 0.2684, 0.8335, 0.7571], ["Sm", 0.0223, 0.1536, 0.9369], ["Sm", 0.9192, 0.4777, 0.8113], ["O", 0.4444, 0.4586, 0.6733], ["Sr", 0.7299, 0.34, 0.698], ["O", 0.1795, 0.4833, 0.6676], ["O", 0.0502, 0.8321, 0.8498], ["O", 0.2159, 0.8906, 0.9611], ["Sr", 0.0753, 0.0317, 0.6304], ["O", 0.5699, 0.583, 0.9637], ["Sm", 0.9999, 0.3282, 0.7554], ["O", 0.6312, 0.2836, 0.9616], ["Sm", 0.2648, 0.9199, 0.8689], ["O", 0.4915, 0.0425, 0.8996], ["Sm", 0.6799, 0.1847, 0.6333], ["O", 0.0433, 0.1762, 0.8526], ["O", 0.8289, 0.8273, 0.5947], ["Sm", 0.4424, 0.4627, 0.7536], ["O", 0.8631, 0.8337, 0.6561], ["Sr", 0.6139, 0.5733, 0.8147], ["O", 0.8565, 0.1897, 0.9622], ["O", 0.1419, 0.7623, 0.905], ["Sm", 0.0361, 0.8351, 0.8043], ["Sm", 0.5802, 0.6153, 0.8802], ["O", 0.8762, 0.5946, 0.6833], ["O", 0.4913, 0.3932, 0.9039], ["Sr", 0.6956, 0.8248, 0.9403], ["Sr", 0.3522, 0.4624, 0.9402], ["O", 0.9437, 0.9516, 0.9629], ["Sr", 0.4628, 0.3208, 0.6377], ["O", 0.5426, 0.9894, 0.6108], ["O", 0.4413, 0.3438, 0.7899], ["Sr", 0.8834, 0.6339, 0.6318], ["O", 0.9743, 0.4839, 0.6127], ["O", 0.2845, 0.7091, 0.7227], ["O", 0.1312, 0.0499, 0.9112], ["O", 0.5273, 0.656, 0.776], ["Sr", 0.6955, 0.4897, 0.9357], ["Sr", 0.866, 0.5904, 0.7465], ["Sr", 0.4377, 0.9242, 0.6954], ["O", 0.7471, 0.4846, 0.8417], ["O", 0.9011, 0.6411, 0.9638], ["O", 0.8541, 0.1374, 0.6113], ["Sr", 0.5546, 0.2205, 0.7669], ["Sm", 0.2537, 0.1789, 0.8121], ["O", 0.7356, 0.1487, 0.8514], ["Sr", 0.8941, 0.1376, 0.8144], ["O", 0.0991, 0.6745, 0.7913]]}, "definitions": "The barrier for holes is the channel's valence edge less the insulator's, and that for electrons is the insulator's conduction edge less the channel's. By our own rule, the glass's valence edge passes over one filled level for every 20 anions, which in oxides usually puts it 0.2 to 0.7 eV under the highest, and with nitrogen can put it further. Its conduction edge passes over up to as many empty levels that are spread over fewer than ten atoms.", "run_times": ["r²SCAN and HSE06 on the channel's crystal in our DFT code (4 atoms): 11 s on 16 vCPUs (Intel Xeon).", "melt, quench and vibrations of the glass with PET-MAD, 6 runs (99 atoms): 731 to 2,179 s each on 4 vCPUs (AMD EPYC, Intel Xeon).", "r²SCAN relaxation of the glass in our DFT code, 6 runs (99 atoms): 181 to 901 s each on 16 vCPUs (Intel Xeon).", "levels of the glass in our DFT code, once with HSE06 and twice with dielectric-dependent PBE0, 6 runs (99 atoms): 535 to 1,713 s each on 16 vCPUs (Intel Xeon).", "melt and quench of the insulator on the channel with PET-MAD, 10 runs (276 atoms): 466 to 3,354 s each on 16 vCPUs (AMD EPYC, Intel Xeon).", "r²SCAN relaxation of the stack in our DFT code, 10 runs (366 atoms): 627 to 1,033 s each on 16 vCPUs (Intel Xeon)."]}